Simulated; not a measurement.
{"formula": "C13H12N2O2", "space_group": "P-1", "property": "orbital make-up of the electronic states", "method": {"name": "r²SCAN+rVV10, with Löwdin's projections of the states", "program": "our DFT code", "known_error": "In our tests on 61 crystals, our DFT code and VASP agreed within 0.05 eV on a centre and 1 point on a share nine times in ten, but another choice of orbitals often changes a share by 10 to 60% of itself, and typically moves a centre by 0.1 eV, or by 0.3 for an early metal's d and 0.7 for a metal's p."}, "notes": ["Our DFT code projects the states on free atoms' orbitals, made orthogonal by Löwdin's method, and our own script averages over energy, so counts and shares are approximate.", "A shell's centre is the mean energy of the middle 80% of its filled states, over all its element's atoms, and its marks are the means around their 10% and 90% points. Its count includes its share of the bonds, so a formally empty shell has one too.", "Energies are from the valence-band top, and states are counted down to −12 eV. A shell may have gaps between its marks, so its centre is a mean and needn't be a level. Weight in a distant band can pull a mark far out, and the centre too.", "The shares of the highest filled and the lowest empty state are means over any states that are degenerate with them. Those within 0.3 eV can differ, since a flatter band nearby can outweigh that state.", "The rest of the states lies in shells that aren't named, such as most elements' outer s, or in no orbital, as between the atoms.", "The remaining notes are on the crystal's structure and ground state.", "In a crystal of molecules, the gap in r²SCAN+rVV10 was typically 35 to 45% narrower than by G₀W₀ in our tests."], "caution": "Some of these results are doubtful; see the notes after them.", "values": {"filled_shells": {"C 2p": {"electrons_per_atom": 2.7, "centre_eV": -4.68, "lower_mark_eV": -9.5, "upper_mark_eV": -1.3}, "H 1s": {"electrons_per_atom": 0.7, "centre_eV": -5.04, "lower_mark_eV": -10.4, "upper_mark_eV": -2.2}, "O 2p": {"electrons_per_atom": 4.5, "centre_eV": -3.41, "lower_mark_eV": -8.8, "upper_mark_eV": -0.2}, "N 2p": {"electrons_per_atom": 3.5, "centre_eV": -3.21, "lower_mark_eV": -4.4, "upper_mark_eV": -1.6}}, "shares_within_0.3_eV_of_the_valence_band_top_percent": {"C 2p": 45, "O 2p": 44, "H 1s": 4, "N 2p": 3, "the rest": 4}, "shares_within_0.3_eV_of_the_conduction_band_bottom_percent": {"C 2p": 65, "N 2p": 29, "H 1s": 1, "O 2p": 1, "the rest": 4}, "shares_of_the_highest_filled_state_percent": {"C 2p": 46, "O 2p": 43, "N 2p": 5, "H 1s": 3, "the rest": 3}, "shares_of_the_lowest_empty_state_percent": {"C 2p": 69, "N 2p": 25, "H 1s": 1, "O 2p": 1, "the rest": 5}}, "structure": {"cell": {"a": 6.46, "b": 8.781, "c": 10.61, "alpha": 114.58, "beta": 95.46, "gamma": 100.9}, "sites": [["C", "2i", -0.0071, 0.0923, 0.2266], ["C", "2i", 0.0529, 0.2461, 0.3385], ["C", "2i", 0.1495, -0.0189, 0.2146], ["C", "2i", 0.1642, 0.8123, 0.3616], ["C", "2i", 0.1932, 0.9707, 0.3529], ["C", "2i", 0.2542, 0.1275, 0.4674], ["C", "2i", 0.263, 0.278, 0.4324], ["C", "2i", 0.2865, 0.3881, 0.0762], ["C", "2i", 0.312, 0.1527, 0.6073], ["C", "2i", 0.3666, 0.0884, 0.2051], ["C", "2i", 0.347, 0.669, 0.8986], ["C", "2i", 0.4314, 0.3104, 0.1381], ["C", "2i", 0.438, 0.2632, 0.338], ["H", "2i", -0.0287, 0.3487, 0.3616], ["H", "2i", 0.097, 0.8543, 0.1242], ["H", "2i", 0.1463, 0.9543, 0.857], ["H", "2i", 0.1313, 0.3711, 0.1078], ["H", "2i", 0.2631, 0.5322, 0.8518], ["H", "2i", 0.2527, 0.7357, 0.8585], ["H", "2i", 0.2673, 0.3266, 0.9614], ["H", "2i", 0.3085, 0.4009, 0.5268], ["H", "2i", 0.3625, 0.7236, 1.0131], ["H", "2i", 0.3594, 0.5261, 0.1162], ["H", "2i", 0.4073, 0.7202, 0.5994], ["H", "2i", 0.4869, 0.0134, 0.1914], ["O", "2i", 0.3306, 0.1311, 0.0918], ["O", "2i", 0.4502, 0.3898, 0.2883], ["N", "2i", 0.1323, 0.6823, 0.3693], ["N", "2i", 0.3627, 0.1781, 0.7235]], "relaxed_in": "r²SCAN+rVV10", "starting_structure": "a measured one from the Crystallography Open Database"}, "ground_state": {"method": "r²SCAN+rVV10", "program": "our DFT code", "energy_above_hull_meV_per_atom": 296, "magnetic_order": "none"}, "notes_on_the_results": {"notes": ["What a shell has below the lowest energy that is counted, as in the 2s bands of N, O and F, is left out, so its count can be short. That limit may run through a band here, so the marks and centres of H 1s may depend on it.", "The remaining notes are on the crystal's structure and ground state.", "The crystal's relaxation moved far from the starting structure.", "Its volume ends 10% smaller and its cell's b ends 8% shorter than in the measured structure from which it began. The calculation leaves out thermal and zero-point expansion."]}, "run_times": {"this_property": ["Our DFT code, r²SCAN+rVV10 single point with density of states (58 atoms, 48 k-points, 378-point k-mesh for the density of states): 2.1 min on 16 vCPUs (AMD EPYC)."]}}